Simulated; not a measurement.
{"property": "adsorption energy beyond DFT", "adsorbate": "HCl", "adsorbate_name": "hydrogen chloride", "adsorbate_formula": "HCl", "surface": "bare Al(111)", "series": ["Adsorption of the hydrides of Si, P, S and Cl on bare Al(111), changing the element", "Adsorption of the hydrogen halides on bare Al(111), changing the halogen", "Adsorption of chlorinating gases on bare Al(111), changing the gas", "Adsorption of HCl on the close-packed faces of bare metals, changing the metal"], "definition": "The energy of the slab with one adsorbate, less those of the relaxed clean slab and the free adsorbate, so that a negative one means binding. It has no zero-point, thermal or spin–orbit term.", "slab": "The slab was cut from the bulk crystal, with 4 atomic layers. The lowest 2 are held at the bulk's places. Its cell has 64 Al, and one adsorbate on one side, which is 0.91 per nm².", "structures": "A value beyond DFT is from single points on r²SCAN+rVV10's lattice and structures, and not at its own minimum. The structure with the adsorbate is the lowest found in which it stays whole, from poses that learned potentials proposed. No atom of it is within bonding distance of the surface, and it has no ordinary hydrogen bond.", "methods": {"RPA": "Exact exchange and the RPA's correlation on PBEsol's orbitals, with PAW, cutoffs of 570 eV for the orbitals and 200 eV for the response, and the DFT code's own corrections for that cutoff and for the mesh. It takes the whole slab, without spin, in a cell 24 Å high, with a shifted 2×2 mesh, and the free adsorbate in a box. The slab has Fermi–Dirac smearing of 0.1 eV.", "the functionals": "Plane-wave PAW DFT, with a dipole correction and Gaussian smearing of 0.2 eV, extrapolated to none. r²SCAN+rVV10 relaxed the slabs at a cutoff of 570 eV with a shifted 2×2 mesh, and their energies are single points with a Γ-centred 3×3 mesh. rev-vdW-DF2 and vdW-DF2 each relaxed the lowest structure and its references again, with no search of its own (so a looser form may be lower in it) and with the slab scaled to its own lattice, at 510 eV (570 for vdW-DF2). The free adsorbate is in a box, at Γ with 0.01 eV of smearing. The DFT code's cutoffs are the middle of a smooth edge, and its single points have its search for lower electronic states. The slab's runs have no spin."}, "known_errors": {"beyond DFT": "This sort of face and adsorbate is unchecked against measurements. Against 16 measured energies of NH₃ and small organic molecules on Cu, Ag, Au and Pt, RPA erred by 0.12 eV (18%) on average, and missed our marks for changes between like cases; r²SCAN+rVV10 erred by 0.22 eV (31%) in the same cases. In tests of convergence alone, a finer mesh or a higher response cutoff moved the RPA by 0.01 eV (1%) on average.", "the functionals": "Against 16 measured energies of NH₃ and small organic molecules on Cu, Ag, Au and Pt, r²SCAN+rVV10 failed our check. It missed them by 0.22 eV on average (31% of their mean), always binding too strongly, and changes between like cases by 0.22 eV (42%). The other methods' errors in the energies were 11% in rev-vdW-DF2, 34% in vdW-DF2 and 55% in RPBE (4 cases). None of those adsorbates had Cl. Against the RPA on its own structures, on Cu, Ru, Mo and TiN, r²SCAN+rVV10 bound molecules more strongly by 0.42 eV on average (44%, in 38 cases), and atoms and radicals by 0.45 eV (12%, in 17). rev-vdW-DF2 did so by 21% and 13%. In 70 random cases, two searches that were at least as thorough as this one differed by over 0.05 eV in five (by up to 1.2 eV, or about 50%), and in a sixth only one of them found a minimum with the molecule whole. So a lower structure is missed in a few per cent or more. In 25 cases, 1.3 to 2 times the area moved the energy by 0.02 eV on average (1%), and 0.19 at most. On ten metallic faces two more held layers moved CO's and O's energies by 0.06 eV on average (2%), and by 0.13 at most."}, "notes": ["In r²SCAN+rVV10 the search also met a lower product of a reaction, so the whole adsorbate is at best metastable."], "adsorption_energy_eV": {"RPA": -0.07, "r²SCAN+rVV10": -0.19, "rev-vdW-DF2": -0.19, "vdW-DF2": -0.18}, "agreement": "All the methods agree on the sign.", "structure": {"about": "In Å, from the slab's nearest atom, with z along the outward normal.", "cell_ang": [[11.281, 0.0, 0.0], [-5.641, 9.77, 0.0], [0.0, 0.0, 24.0]], "adsorbate": ["Cl -1.53 -0.71 3.72", "H -1.40 -0.80 2.43"], "nearest_atoms_of_the_slab": ["Al 0.00 0.00 0.00", "Al -1.41 -2.45 0.00", "Al -2.83 0.00 -0.01", "Al -1.41 2.44 0.00", "Al 1.41 -2.44 0.01", "Al -4.23 -2.44 0.00", "Al 1.41 2.44 0.00", "Al 2.82 0.00 0.00", "Al -4.23 2.44 0.00", "Al 0.00 -4.89 0.00"]}, "run_times": ["the RPA on PBEsol's orbitals, in the DFT code, 3 runs (2 to 66 atoms): 21 to 151 s each on one H200."]}